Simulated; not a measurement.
{"formula": "Ti3PdZn2", "space_group": "P4mm", "property": "Bader charges", "method": {"name": "r²SCAN, with Bader's analysis of an all-electron density by linearised augmented plane waves (LAPW), on the structure that was relaxed by PAW", "program": "The DFT code, after a first analysis in the DFT code", "known_error": "LAPW is used since a first analysis by PAW showed a very flat density between the atoms. There a small change of the density can create, remove or multiply the electrons outside the atoms, and the DFT code warns that even a small error or strain can change an atom's charge by over 1 e. We give no figure for LAPW's own error, and these values are for one functional, one volume and one k-mesh, and for its default basis. A larger basis can still change or remove a faint maximum."}, "notes": ["Sites are numbered by element in the order of the structure's list, and are given only where an element's atoms differ by 0.05 e or more.", "A Bader charge is not an oxidation state: in a salt it's usually smaller, and in an alloy it also counts how the atoms share the space.", "Our own script averages the atoms' charges, and gives any maximum of the density on a bond between two like atoms of a non-metal or metalloid to those atoms.", "Electrons between the atoms, as in an electride, count as an atom's unless the density has a maximum there."], "caution": "The crystal's structure or ground state is in some doubt; see the notes after the results.", "structure": {"cell": {"a": 3.194, "c": 9.078}, "sites": [["Ti", "1a", 0, 0, 0], ["Ti", "1a", 0, 0, 0.339], ["Ti", "1b", 0.5, 0.5, 0.522], ["Pd", "1b", 0.5, 0.5, 0.8437], ["Zn", "1a", 0, 0, 0.6875], ["Zn", "1b", 0.5, 0.5, 0.1697]], "relaxed_in": "r²SCAN", "starting_structure": "a calculated one from the Open Quantum Materials Database"}, "values": {"mean_charges_e": {"Ti": 0.94, "Pd": -1.12, "Zn": -0.76}, "charges_of_unlike_sites_e": {"Ti1": 1.34, "Ti2": 0.85, "Ti3": 0.63, "Zn1": -0.42, "Zn2": -1.1}, "mean_basin_volumes_Å3": {"Ti": 12.6, "Pd": 19.4, "Zn": 17.2}, "electrons_outside_the_atoms_per_formula_unit": 0.19}, "ground_state": {"method": "r²SCAN", "program": "dft", "energy_above_hull_meV_per_atom": 24, "magnetic_order": "ferromagnetic", "kind_of_order_is_decided_in_this_method": false}, "notes_on_the_results": {"notes": ["The density has maxima away from the nuclei, whose 0.19 electrons per formula unit belong to no atom.", "Those maxima are faint: on the way to a nearby nucleus the density falls by at most 0.12%. The charges of a formula unit's atoms add up to the electrons outside the atoms, and so depend on them too.", "No other run in this record confirms LAPW's figures.", "The LAPW run was spin-polarised, and its cell of 6 atoms ended with an absolute magnetisation of 0.36 μB, for the first analysis's 0.35. Its warning lost_moment compares with the moments that it began with.", "The remaining notes are on the crystal's structure and ground state.", "The magnetic order is undecided, since the lowest states are too close to rank with confidence. DFT often gives a metal weak moments that the real one lacks, so this one's may not be real."]}, "run_times": {"this_property": ["r²SCAN single point with Bader charges (6 atoms, 968 k-points, spin-polarised): 73 s on 4 vCPUs (AMD EPYC).", "r²SCAN all-electron LAPW single point with Bader charges (6 atoms, 968 k-points, spin-polarised): 6.6 min on 4 vCPUs (Intel Xeon).", "Together these used 31 vCPU-minutes."]}}